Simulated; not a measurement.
{"formula": "KCu2VS4", "space_group": "Ama2", "property": "electronic permittivity and Born charges", "method": {"name": "HSE06 perturbation theory, with the ions held, on the structure from r²SCAN", "program": "dft", "known_error": "In our tests of HSE06 on 19 crystals without moments, the electronic permittivity was typically 2% from the measured one, and at worst 35% too low."}, "notes": ["The indices and the reflectance, at normal incidence, hold well below the gap and above the vibrations, and the polarisability is by Clausius and Mossotti's relation. A single permittivity is a mean over directions, and the single index and the reflectance follow from the mean electronic permittivity. The principal indices are listed lowest first, and the birefringence is their spread.", "Tensors have x along a and y in the plane of a and b, and a Born tensor is that of the atom at its site's listed position, with a row for each direction of the field. An element's sites are numbered in the structure's order.", "The structure's stability wasn't tested in HSE06.", "The remaining notes are on the crystal's structure and ground state.", "r²SCAN puts Cu's and Ag's filled d levels too high, so such a compound's gap is typically 0.6 to 1.1 eV too narrow, and can close."], "caution": "Some of these results are doubtful; see the notes after them.", "structure": {"cell": {"a": 7.345, "b": 17.975, "c": 5.368}, "sites": [["K", "4b", 0.25, 0.1822, 0], ["Cu", "4a", 0, 0, 0.2585], ["Cu", "4b", 0.25, 0.393, 0.2407], ["V", "4b", 0.25, 0.3906, 0.741], ["S", "4b", 0.25, 0.2938, 0.5049], ["S", "4b", 0.25, 0.4923, 0.5063], ["S", "8c", 0.0072, 0.3915, 0.976]], "relaxed_in": "r²SCAN", "starting_structure": "a calculated one from the Materials Project"}, "values": {"electronic_permittivity": 5.03, "refractive_index": 2.24, "principal_refractive_indices": [2.134, 2.192, 2.394], "birefringence": 0.26, "reflectance_below_the_gap": 0.147, "electronic_polarisability_Å3_per_formula_unit": 24.2, "electronic_permittivity_tensor": [[4.81, 0, 0], [0, 4.55, 0], [0, 0, 5.73]], "born_charges_e": [{"site": "K", "mean": 1.48, "tensor": [[1.47, 0, 0], [0, 1.67, -0.03], [0, 0.01, 1.3]]}, {"site": "Cu1", "mean": 0.13, "tensor": [[0.05, 0.24, 0], [0.15, -0.01, 0], [0, 0, 0.36]]}, {"site": "Cu2", "mean": 0.1, "tensor": [[0.28, 0, 0], [0, 0.28, -0.03], [0, -0.03, -0.25]]}, {"site": "V", "mean": 2.13, "tensor": [[1.85, 0, 0], [0, 1.67, 0.55], [0, 0.76, 2.89]]}, {"site": "S1", "mean": -1.3, "tensor": [[-0.32, 0, 0], [0, -2.1, -0.87], [0, -1.56, -1.48]]}, {"site": "S2", "mean": -0.64, "tensor": [[-0.07, 0, 0], [0, -1.15, 0.66], [0, 0.88, -0.69]]}, {"site": "S3", "mean": -0.96, "tensor": [[-1.63, -0.16, 0.74], [0.02, -0.18, 0.03], [1.17, 0.23, -1.07]]}]}, "ground_state": {"method": "r²SCAN", "program": "dft", "energy_above_hull_meV_per_atom": 0, "magnetic_order": "none"}, "notes_on_the_results": {"notes": ["Where the gap without exact exchange is narrow or closed, as it is here, HSE06's electronic permittivity can be far off."]}, "run_times": {"this_property": ["HSE06 single point (16 atoms, 24 k-points): 28 s on 16 vCPUs (AMD EPYC).", "HSE06 DFPT permittivity and Born charges with their ground state (16 atoms, 24 k-points, further k-points of its own for the field's response): 2.8 min on 32 vCPUs (Intel Xeon).", "Together these used 96 vCPU-minutes."]}}